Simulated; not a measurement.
{"series": "surface segregation, as the dopant changes (its sublattice: cation sites; crystal: GaAs; face: (001)-c(4×4)β; cover: none; strain: strained by −3.0% in its plane)", "what_changes": "the dopant", "about": "These values are gathered from the members' own records, and the series may have further members that aren't given here. A pair of members is compared in the methods that have both. The methods disagree on it if two put it in opposite orders, each by more than any stated margin, and it's otherwise too close to tell if one is within that margin. Signs are counted likewise. A percentage is null where the mean size is within the margin. Agreement between methods doesn't show that they're right.", "quantities": [{"quantity": "the segregation energy from a deep layer to the lowest site in the outermost layer of the atoms that it replaces, with any cover left in place, in eV", "methods_and_checks": ["Plane-wave PAW DFT on slabs in the DFT code, with no zero-point terms. The structures were relaxed with r²SCAN+rVV10, and any other method is a single point on those. This sort of step missed our check against measurements. Against 6 measured segregation enthalpies on Si(001) and Ge(001), r²SCAN+rVV10 was off by 0.29 eV on average (53% of their mean size), and too low in 4. On the same structures the error was 0.30 eV (53%) in HSE06-D3(BJ), 0.26 eV (47%) in rev-vdW-DF2, 0.28 eV (51%) in RPBE. Of 9 differences over 0.3 eV between those cases, r²SCAN+rVV10 had the right sign in 8, and was off by 0.39 eV (72%) on average. The references are all one laboratory's, from growth that may not have reached equilibrium, and no compound was checked. RPBE has no dispersion term, so can put a state that dispersion binds, as it does a large adsorbed molecule, far too high. The methods' agreement is therefore also counted without it. "], "members": [{"member": "Al", "r²SCAN+rVV10": 0.02, "HSE06-D3(BJ)": 0.01, "rev-vdW-DF2": 0.05, "RPBE": 0.06}, {"member": "In", "r²SCAN+rVV10": -0.25, "HSE06-D3(BJ)": -0.25, "rev-vdW-DF2": -0.21, "RPBE": -0.21}, {"member": "Si", "note": "The program warned of one of its states in HSE06-D3(BJ).", "r²SCAN+rVV10": -0.83, "HSE06-D3(BJ)": -0.94, "rev-vdW-DF2": -0.67, "RPBE": -0.67}, {"member": "Zn", "note": "The program warned of one of its states in HSE06-D3(BJ).", "r²SCAN+rVV10": 0.02, "HSE06-D3(BJ)": -0.02, "rev-vdW-DF2": 0.08, "RPBE": 0.06}], "agreement": {"margin": 0.03, "all methods but RPBE": {"on_each_member's_sign": {"agree": 2, "disagree": 0, "too_close_to_tell": 2}, "on_each_pair's_order": {"agree": 5, "disagree": 0, "too_close_to_tell": 1}}, "all methods": {"on_each_member's_sign": {"agree": 2, "disagree": 0, "too_close_to_tell": 2}, "on_each_pair's_order": {"agree": 5, "disagree": 0, "too_close_to_tell": 1}}, "HSE06-D3(BJ) against r²SCAN+rVV10": {"on_each_member's_sign": {"agree": 2, "disagree": 0, "too_close_to_tell": 2}, "on_each_pair's_order": {"agree": 5, "disagree": 0, "too_close_to_tell": 1}, "mean_difference": -0.04, "mean_absolute_difference_as_percent_of_the_mean_size": 14.3, "mean_absolute_difference_in_changes_between_members_as_percent_of_their_mean_size": 12.8}, "rev-vdW-DF2 against r²SCAN+rVV10": {"on_each_member's_sign": {"agree": 2, "disagree": 0, "too_close_to_tell": 2}, "on_each_pair's_order": {"agree": 5, "disagree": 0, "too_close_to_tell": 1}, "mean_difference": 0.0725, "mean_absolute_difference_as_percent_of_the_mean_size": 25.9, "mean_absolute_difference_in_changes_between_members_as_percent_of_their_mean_size": 14.5}, "RPBE against r²SCAN+rVV10": {"on_each_member's_sign": {"agree": 2, "disagree": 0, "too_close_to_tell": 2}, "on_each_pair's_order": {"agree": 5, "disagree": 0, "too_close_to_tell": 1}, "mean_difference": 0.07, "mean_absolute_difference_as_percent_of_the_mean_size": 25.0, "mean_absolute_difference_in_changes_between_members_as_percent_of_their_mean_size": 12.8}}}, {"quantity": "the segregation energy from a deep layer to the lowest site in the second outermost layer of the atoms that it replaces, with any cover left in place, in eV", "methods_and_checks": ["Plane-wave PAW DFT on slabs in the DFT code, with no zero-point terms. The structures were relaxed with r²SCAN+rVV10, and any other method is a single point on those. This sort of step missed our check against measurements. Against 6 measured segregation enthalpies on Si(001) and Ge(001), r²SCAN+rVV10 was off by 0.29 eV on average (53% of their mean size), and too low in 4. On the same structures the error was 0.30 eV (53%) in HSE06-D3(BJ), 0.26 eV (47%) in rev-vdW-DF2, 0.28 eV (51%) in RPBE. Of 9 differences over 0.3 eV between those cases, r²SCAN+rVV10 had the right sign in 8, and was off by 0.39 eV (72%) on average. The references are all one laboratory's, from growth that may not have reached equilibrium, and no compound was checked. RPBE has no dispersion term, so can put a state that dispersion binds, as it does a large adsorbed molecule, far too high. The methods' agreement is therefore also counted without it. "], "members": [{"member": "Al", "r²SCAN+rVV10": -0.01, "HSE06-D3(BJ)": -0.01, "rev-vdW-DF2": 0.0, "RPBE": 0.0}, {"member": "In", "r²SCAN+rVV10": -0.05, "HSE06-D3(BJ)": -0.05, "rev-vdW-DF2": -0.04, "RPBE": -0.05}, {"member": "Si", "note": "The program warned of one of its states in HSE06-D3(BJ).", "r²SCAN+rVV10": -0.36, "HSE06-D3(BJ)": -0.43, "rev-vdW-DF2": -0.29, "RPBE": -0.27}, {"member": "Zn", "note": "The program warned of one of its states in HSE06-D3(BJ).", "r²SCAN+rVV10": 0.0, "HSE06-D3(BJ)": -0.01, "rev-vdW-DF2": 0.0, "RPBE": -0.01}], "agreement": {"margin": 0.03, "all methods but RPBE": {"on_each_member's_sign": {"agree": 2, "disagree": 0, "too_close_to_tell": 2}, "on_each_pair's_order": {"agree": 5, "disagree": 0, "too_close_to_tell": 1}}, "all methods": {"on_each_member's_sign": {"agree": 2, "disagree": 0, "too_close_to_tell": 2}, "on_each_pair's_order": {"agree": 5, "disagree": 0, "too_close_to_tell": 1}}, "HSE06-D3(BJ) against r²SCAN+rVV10": {"on_each_member's_sign": {"agree": 2, "disagree": 0, "too_close_to_tell": 2}, "on_each_pair's_order": {"agree": 5, "disagree": 0, "too_close_to_tell": 1}, "mean_difference": -0.02, "mean_absolute_difference_as_percent_of_the_mean_size": 19.0, "mean_absolute_difference_in_changes_between_members_as_percent_of_their_mean_size": 19.6}, "rev-vdW-DF2 against r²SCAN+rVV10": {"on_each_member's_sign": {"agree": 2, "disagree": 0, "too_close_to_tell": 2}, "on_each_pair's_order": {"agree": 5, "disagree": 0, "too_close_to_tell": 1}, "mean_difference": 0.0225, "mean_absolute_difference_as_percent_of_the_mean_size": 21.4, "mean_absolute_difference_in_changes_between_members_as_percent_of_their_mean_size": 18.8}, "RPBE against r²SCAN+rVV10": {"on_each_member's_sign": {"agree": 2, "disagree": 0, "too_close_to_tell": 2}, "on_each_pair's_order": {"agree": 5, "disagree": 0, "too_close_to_tell": 1}, "mean_difference": 0.0225, "mean_absolute_difference_as_percent_of_the_mean_size": 26.2, "mean_absolute_difference_in_changes_between_members_as_percent_of_their_mean_size": 27.7}}}]}